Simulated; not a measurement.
{"formula": "Mg2SnI6", "space_group": "C2/m", "property": "electric field gradients and quadrupole couplings", "method": {"name": "r²SCAN+rVV10", "program": "dft", "known_error": "In our tests on 74 crystals, 83 quadrupole couplings of various elements lay typically 10% from the measured ones, and within 25% four times in five, though small ones can be far off."}, "notes": ["The gradients are for atoms at rest. Vzz is the tensor's principal value of largest size. A coupling is the size of eQVzz/h, for the isotope's tabulated quadrupole moment Q (Stone, IAEA, INDC(NDS)-0833, 2021). A site's number counts its element's sites in the structure's order.", "Spin–orbit coupling is left out, which can move the gradients at and beside Sn and I. In our tests it moved some heavy elements' by next to nothing, and Bi's in Bi₂Se₃ by over half.", "The remaining notes are on the crystal's structure and ground state.", "The gap of a halide in r²SCAN+rVV10 is typically 25 to 35% too narrow, by our tests.", "With spin–orbit coupling a gap in r²SCAN+rVV10 is usually too narrow, so it needn't be nearer the real one than the gap without."], "caution": "Some of these results are doubtful; see the notes after them.", "structure": {"cell": {"a": 15.878, "b": 4.24, "c": 10.16, "beta": 104.43}, "sites": [["Mg", "4i", 0.3304, 0, 0.6613], ["Sn", "2a", 0, 0, 0], ["I", "4i", 0.0379, 0, 0.3202], ["I", "4i", 0.3018, 0, 0.3657], ["I", "4i", 0.3489, 0, 0.9558]], "relaxed_in": "r²SCAN+rVV10", "starting_structure": "a calculated one from the Alexandria database"}, "values": {"sites": {"Mg": {"Vzz_1e21_V_per_m2": -0.115, "asymmetry": 0.82, "isotope": "25Mg", "quadrupole_coupling_size_MHz": 0.552, "highest_NQR_line_MHz": 0.15}, "Sn": {"Vzz_1e21_V_per_m2": 1.1, "asymmetry": 0.46}, "I1": {"Vzz_1e21_V_per_m2": -6.64, "asymmetry": 0.44, "Vzz_axis": "at 48° to its shortest bond (to Mg)", "isotope": "127I", "quadrupole_coupling_size_MHz": 111, "highest_NQR_line_MHz": 32.0}, "I2": {"Vzz_1e21_V_per_m2": -5.57, "asymmetry": 0.19, "Vzz_axis": "at 61° to its shortest bond (to Mg)", "isotope": "127I", "quadrupole_coupling_size_MHz": 92.7, "highest_NQR_line_MHz": 27.6}, "I3": {"Vzz_1e21_V_per_m2": 7.9, "asymmetry": 0.08, "Vzz_axis": "at 73° to its shortest bond (to Mg)", "isotope": "127I", "quadrupole_coupling_size_MHz": 131, "highest_NQR_line_MHz": 39.4}}}, "ground_state": {"method": "r²SCAN+rVV10", "program": "dft", "energy_above_hull_meV_per_atom": 12, "magnetic_order": "none"}, "notes_on_the_results": {"notes": ["By Löwdin's projections, I1's p orbital along the axis of Vzz holds 1.88 electrons, and the two across it 1.81 each on average; I2's p orbital along the axis of Vzz holds 1.90 electrons, and the two across it 1.87 each on average; I3's p orbital along the axis of Vzz holds 1.73 electrons, and the two across it 1.81 each on average. These counts move charge from anions to cations, so they compare only between sites with like neighbours, and to about 0.03 electron. In our tests an imbalance of under 0.2 electron followed the gradient poorly.", "Where the asymmetry is near 1, Vzz's sign and axis say little."]}, "run_times": {"this_property": ["r²SCAN+rVV10 single point with electric field gradients (9 atoms, 120 k-points): 45 s on 4 vCPUs (Intel Xeon).", "r²SCAN+rVV10 single point (9 atoms, 120 k-points): 69 s on 4 vCPUs (Intel Xeon).", "Together these used 7.6 vCPU-minutes."]}}